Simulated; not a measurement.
{"formula": "Mg2SbN3", "space_group": "Cmc2_1", "property": "point defect", "of": {"defect": "interstitial Sb"}, "method": {"name": "HSE06 supercell at one k-point, with the atoms held where r²SCAN left them after a search in PBEsol, and corrected for its size", "program": "VASP 6.6.1, with our DFT code for the band gap and the permittivities, and pydefect 0.10.1 for the correction", "known_error": "This sort of defect wasn't checked systematically, but donors' levels deeper than 0.1 eV were 0.3 eV from measured ones on average, and anion vacancies' 0.5 eV."}, "notes": ["Charges from +5 to +1 were calculated, in a supercell of 72 atoms whose images lie 10.3 Å apart. There, at one mean-value k-point, away from Γ, VASP relaxed 20 defect structures with PBEsol, and then, with r²SCAN, the best at each charge that the defect held. A relaxation stops, often at its first step in the second functional, once it is predicted to gain under 4 meV more in the first or 8 meV in the second, and that gain is counted. One that runs out of steps may have up to 50 meV left. The size correction (after Kumagai and Oba) uses a static permittivity of 8.1 to 10.4 by axis.", "Only its likeliest places were calculated, so a lower one may have been missed. Only the nearest neighbours are listed, so longer bonds may be left out.", "The remaining notes are on the crystal's structure and ground state.", "The gap in r²SCAN is typically 20 to 30% too narrow, by our tests."], "caution": "Some of these results are doubtful; see the notes after them.", "structure": {"cell": {"a": 10.257, "b": 5.897, "c": 5.357}, "sites": [["Mg", "8b", 0.1703, 0.1622, 0], ["Sb", "4a", 0, 0.3244, 0.4942], ["N", "4a", 0, 0.347, 0.8752], ["N", "8b", 0.1606, 0.1745, 0.3893]], "relaxed_in": "r²SCAN", "starting_structure": "a calculated one from the Materials Project"}, "values": {"host_band_gap_eV": 2.7, "stable_charges": null, "transition_levels": [{"charges": "+5/+3", "above_valence_band_eV": 0.05, "below_conduction_band_eV": 2.65}, {"charges": "+3/+1", "above_valence_band_eV": null, "below_conduction_band_eV": null}, {"charges": "+1/0", "above_valence_band_eV": null, "below_conduction_band_eV": null}]}, "ground_state": {"method": "r²SCAN", "program": "our DFT code", "energy_above_hull_meV_per_atom": 0, "magnetic_order": "none"}, "notes_on_the_results": {"notes": ["VASP then ran HSE06 on five of the defect's structures and on the perfect cell, with the atoms held. Those are the states that were stable in r²SCAN or might become so, and the hybrid hasn't tested any other charge. The valence-band top is the perfect cell's highest level, moved by r²SCAN's step from its k-point to the true top, and the gap of 2.7 eV is HSE06's by our DFT code. These values leave out spin–orbit coupling, which hardly changes the ground state's gap.", "The study in r²SCAN has these doubts. No charge more negative than +1 was calculated. The defect may rearrange again to take more carriers, so which of those are stable isn't known. The hybrid ran only on its structures, so a level beside a charge of 0 isn't settled here either.", "As the Fermi level rises through the gap, the defect's charge seems to go from +5 to +3, then +1, then 0. (+5/+3) lies 0.05 eV above the valence-band top and 2.65 eV below the conduction-band bottom. It takes more than one electron at once (negative U), and there the charge +4 lies 0.14 eV higher. (+3/+1) isn't settled: at a charge of +2, no state was found that holds its electron, but with a calculated band mass of 0.24 free-electron masses that would be bound too tightly for a hydrogen-like model. Whatever that state's energy, the charges +3 and +1 cross 2.00 eV above the valence-band top and 0.70 eV below the conduction-band bottom. The charge of +1 may not be stable at all, since the state at a charge of +2 may lie lower. (+1/0) is shallow: no supercell had that charge, and a hydrogen-like model with a calculated band mass of 0.24 free-electron masses binds it by roughly 0.042 eV. No negative state was found to be stable in the gap.", "Counting from the valence-band top, the study from r²SCAN's energies, in the same gap, has (+5/+3) at 0.06 eV; (+3/+1) unsettled at 1.99 eV; (+1/0) shallow, about 0.042 eV from the conduction-band bottom by a hydrogen-like model. Not all of that study's levels are settled.", "At a charge of +3, it has 3 N at 2.07 to 2.12 Å, and 2 Mg atoms have moved 0.9 to 1.1 Å away from it. At a charge of +1, it has 3 N at 2.04 to 2.21 Å, and one N atom has moved 1.0 Å away from it. At a charge of +5, it has 5 N at 1.99 to 2.40 Å, and one Mg atom has moved 1.2 Å away from it.", "No run was made at a charge of 0, so a deeper state there isn't ruled out. No run was made at a negative charge, since the search stops where PBEsol shows no level of the defect's own for more electrons, so such a state isn't ruled out. That near the valence-band top, and at so high a charge, (+5/+3) may not lie in the gap at all, given the error of the correction for the cell's size. At a charge of +5 the correction for the cell's size is 6.9 eV. It takes the charge as a point, and hasn't been tested here at so high a charge, so what rests on that state is less sure than usual. No search was made for a distortion that traps its electron on the host's atoms, and one so light is taken to stay free.", "These further numbers aren't settled. By HSE06's own states, at +5, +4, +3, +2 and +1, (+3/+2) lies 0.15 eV inside the conduction band.", "HSE06 often makes so wide a gap too narrow, by a few tenths of an eV or, in the widest, by over 2 eV, so levels may lie further from one edge or both than is given, and one just inside the true gap may be missed.", "The remaining notes are on the crystal's structure and ground state.", "An estimate puts this formula's other structure higher. It rests on a stored DFT result in our DFT code's r²SCAN+rVV10, shifted by a fit to the scale of our DFT code's r²SCAN. Only the shift depends on a structure that a learned potential relaxed."]}, "run_times": {"this_property": ["Our DFT code, r²SCAN single point (12 atoms, 72 k-points): 8 s on 4 vCPUs (AMD EPYC).", "Our DFT code, HSE06 single point with band energies (12 atoms, 64 k-points, bands at 2 k-points): 38 s on 16 vCPUs (AMD EPYC).", "Our DFT code, r²SCAN single point with band energies (12 atoms, 150 k-points, bands at 4 k-points): 11 s on 4 vCPUs (AMD EPYC).", "Our DFT code, r²SCAN DFPT Γ-point phonons, permittivity and Born charges with their ground state (12 atoms, 96 k-points, further k-points of its own for the field's response): 3.0 min on 4 vCPUs (Intel Xeon Platinum 8488C).", "pydefect, finite-size charge corrections, 30 runs: 1 to 3 s each on 4 vCPUs (AMD EPYC), summing to 65 s.", "Its runs, timed or not, include those on the perfect crystal, and the semilocal search for the defect's structures."]}}